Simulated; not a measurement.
{"formula": "BaRu2Xe5F22", "space_group": "Fmmm", "property": "a calculation that gave no result", "of": {"calculation": "magnetocrystalline anisotropy", "settings": {"functional": "r2SCAN", "self-consistent": false}}, "method": {"name": "magnetocrystalline anisotropy, for the crystal as relaxed in r²SCAN", "program": "dft"}, "notes": ["The remaining notes are on the crystal's structure and ground state.", "The magnetic orders were compared without spin–orbit coupling, which is strong on Ru, and can change which is lowest.", "r²SCAN can choose the wrong magnetic order, or give one to a crystal that really has none."], "caution": "The crystal's structure or ground state is in some doubt; see the notes after the results.", "structure": {"cell": {"a": 12.15, "b": 13.731, "c": 13.65}, "sites": [["Ba", "4a", 0, 0, 0], ["Ru", "8d", 0.25, 0, 0.25], ["Xe", "4b", 0, 0, 0.5], ["Xe", "8c", 0, 0.25, 0.25], ["Xe", "8e", 0.25, 0.25, 0], ["F", "8h", 0, 0.3539, 0], ["F", "16m", 0, 0.1784, 0.121], ["F", "16n", 0.1232, 0, 0.1717], ["F", "16o", 0.1857, 0.1149, 0], ["F", "32p", 0.1862, 0.0961, 0.3279]], "relaxed_in": "r²SCAN", "starting_structure": "a calculated one from the Materials Project"}, "ground_state": {"method": "r²SCAN", "program": "dft", "energy_above_hull_meV_per_atom": 0, "magnetic_order": "ferromagnetic", "kind_of_order_is_decided_in_this_method": false}, "notes_on_the_results": {"notes": ["The anisotropy is not settled, since the spins' response to spin–orbit coupling comes out unstable in second variation. Self-consistent runs, which don't need that response, weren't made. An unstable response may be the method's fault, or the calculated collinear order may be no minimum.", "The remaining notes are on the crystal's structure and ground state.", "The magnetic order is undecided, since the lowest states are too close to rank with confidence.", "The gap depends on the order: in r²SCAN and on the same k-points, another state, with opposed spins and no net moment, has a gap that is 0.06 eV wider.", "Without a U, the gap in r²SCAN of a compound with moments on an open d shell can be several times too narrow."]}, "run_times": {"this_calculation": ["r²SCAN single point with force-theorem magnetic anisotropy, stopped by an error, 3 runs (30 atoms, 16 k-points, spin-polarised): 61 to 88 s each on 16 vCPUs (AMD EPYC), summing to 3.6 min.", "r²SCAN single point (30 atoms, 16 k-points, spin-polarised): 82 s on 4 vCPUs (AMD EPYC).", "pymatgen, Ewald sums of magnetic dipoles: 1 s on 4 vCPUs (Intel Xeon).", "Together these used 63 vCPU-minutes."]}}